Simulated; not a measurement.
{"material": "amorphous Si₅₁Al₂₇B₂₂ oxynitride with 5% N", "family": "silicate glasses and oxynitrides", "design": {"base": "Si", "second": "B", "second_percent": 22, "third": "Al", "third_percent": 27, "fourth": null, "fourth_percent": 0, "nitrogen": 5}, "nominal_atomic_percent": {"Al": 9.96, "B": 8.11, "N": 3.16, "O": 59.97, "Si": 18.8}, "method": "One cell of this glass, which learned potentials quenched from the melt and DFT then relaxed. One cell's values scatter about the glass's. Springs kept the hot anions from pairing. So fast a quench leaves more disorder than a real glass has, and the composition may really crystallise or unmix. VASP then calculated the cells in r²SCAN+rVV10 at one k-point, without spin. A cell counts as relaxed if no force is over 0.15 eV/Å. A learned potential proposes how the ions follow a strain or a field, and directions in which it slides are pinned. That can leave one cell's modulus a fifth too high. The moduli are Voigt's averages, an upper bound. Neighbours are counted within 1.32 times the cation's usual distance to its three nearest anions, and their means are over the cations. The mean bond length averages each kind of bond's median. The formation energy is from the elements' crystals and molecules, whose runs had their own cutoff and k-meshes, with no correction. The electrons' responses are plain r²SCAN's. The spectrum is of independent electrons on a finer mesh, with the empty bands raised by HSE06's shift. Tauc's line is fitted where α is 30,000 to 200,000 per cm, and no gap is given where it ends well below the cells' lowest transitions. The index is at 633 nm, from ε∞ in a finite field, with that spectrum's dispersion.", "check_against_measurements": {"summary": "Against measurements on dense films and bulk glasses of oxides and oxynitrides, this method's mean error, and its root-mean-square error in a change, were: density 1% low and 5% (45 cases); Young's modulus 18% low and 21% (29 cases); index 1% high and 3% (34 cases); dielectric constant κ 3% low and 37% (76 cases); Tauc gap 13% low and 23% (31 cases, and 1 with no value). Over amorphous materials of all sorts, they were 1% high and 2% for 50 bond lengths, and 1% high and 13% for 53 coordination numbers. No formation energy or thermal conductivity was compared.", "properties": {"density": {"bar": "met", "least_change_taken_as_resolved": "12%"}, "Young's modulus": {"bar": "missed, with an error in a change of 21% (23% among films), against a bar of 11% and 64% for predicting no change", "least_change_taken_as_resolved": "26%"}, "refractive index": {"bar": "missed, with an error in a change of 4.1% among films, against a bar of 3.5% and 19% for predicting no change", "least_change_taken_as_resolved": "7%"}, "dielectric constant κ": {"bar": "missed, with an error in a change of 37% (45% among films), against a bar of 15% and 90% for predicting no change", "least_change_taken_as_resolved": "57%"}, "Tauc gap": {"bar": "missed, with an error in a change of 23%, against a bar of 9% and 39% for predicting no change", "least_change_taken_as_resolved": "26%"}, "mean bond length": {"bar": "missed, with an error in a change of 2.7% among films, against a bar of 2% and 22% for predicting no change", "least_change_taken_as_resolved": "4%"}, "mean coordination number": {"bar": "missed, with an error in a change of 13% (15% among films), against a bar of 10% and 69% for predicting no change", "least_change_taken_as_resolved": "17%"}}}, "atoms_in_the_cell": {"Al": 10, "B": 7, "N": 3, "O": 59, "Si": 19}, "density_g_per_cm3": 2.253, "youngs_modulus_gpa": 60.562, "mean_coordination": 3.806, "mean_bond_length_angstrom": 1.629, "formation_energy_ev_per_atom": -2.8, "static_dielectric_constant": 4.384, "refractive_index": 1.509, "tauc_gap_ev": 6.267, "bulk_modulus_gpa": 37.852, "shear_modulus_gpa": 24.552, "electronic_dielectric_constant": 2.248, "hse06_gap_between_levels_at_gamma_ev": 5.469, "failures": [], "structure_from_the_learned_potential": {"cubic_cell_side_angstrom": 11.134, "positions_angstrom": {"Al": [[1.69, 0.131, 9.596], [9.664, 10.267, 10.205], [8.832, 0.034, 1.849], [11.086, 11.049, 5.725], [7.172, 5.311, 8.034], [2.674, 7.087, 5.769], [6.526, 9.823, 8.998], [7.677, 8.497, 0.646], [5.95, 1.726, 1.042], [2.998, 0.329, 0.866]], "B": [[1.908, 6.718, 2.248], [3.965, 9.671, 4.994], [0.326, 6.849, 3.985], [3.143, 4.718, 1.485], [0.63, 3.7, 6.559], [0.648, 3.057, 4.021], [9.31, 4.149, 6.287]], "N": [[9.811, 8.671, 9.25], [2.094, 5.695, 1.228], [8.938, 4.18, 4.898]], "O": [[4.017, 5.941, 4.986], [6.029, 6.014, 6.915], [0.517, 10.526, 4.185], [10.46, 0.51, 2.054], [9.701, 0.91, 10.548], [2.667, 10.202, 10.715], [4.568, 0.837, 1.182], [5.127, 10.18, 9.926], [1.557, 3.636, 7.556], [6.028, 4.251, 5.019], [8.014, 3.975, 6.959], [10.182, 6.375, 4.15], [2.154, 1.485, 10.652], [2.943, 10.678, 8.358], [6.085, 3.357, 0.596], [10.59, 5.803, 0.322], [1.011, 3.365, 5.317], [6.879, 8.574, 4.866], [0.182, 10.564, 9.241], [8.068, 0.205, 3.393], [4.095, 4.91, 2.474], [8.237, 6.907, 0.765], [3.729, 10.905, 5.595], [1.171, 6.849, 5.012], [7.428, 2.385, 9.708], [2.716, 6.45, 7.38], [1.192, 8.379, 8.099], [8.48, 6.245, 8.637], [3.481, 8.116, 9.272], [7.526, 0.964, 0.787], [1.508, 6.407, 9.821], [7.842, 10.697, 5.961], [4.139, 4.162, 6.865], [7.302, 1.974, 5.142], [0.678, 7.105, 2.656], [4.773, 9.619, 3.863], [10.554, 9.757, 6.758], [2.996, 7.193, 2.943], [6.291, 4.65, 9.35], [1.312, 0.56, 6.665], [8.909, 9.788, 0.658], [3.383, 3.38, 9.305], [10.482, 4.105, 6.927], [8.082, 8.34, 7.238], [9.818, 1.09, 5.348], [1.068, 3.941, 10.548], [7.26, 8.396, 9.847], [8.406, 4.417, 10.967], [0.002, 4.012, 3.281], [8.945, 4.917, 2.276], [1.906, 11.086, 2.056], [6.737, 9.024, 2.056], [7.84, 10.921, 9.445], [3.43, 8.591, 5.566], [5.961, 9.633, 7.362], [3.523, 1.768, 7.258], [5.611, 7.065, 3.221], [1.066, 1.909, 3.494], [3.221, 3.529, 0.804]], "Si": [[3.694, 9.671, 9.531], [2.876, 0.368, 6.81], [9.045, 5.553, 0.779], [2.442, 3.114, 10.58], [2.214, 7.26, 8.652], [7.152, 9.29, 6.304], [5.072, 5.13, 6.02], [8.457, 7.83, 8.745], [9.808, 4.895, 3.617], [0.653, 0.399, 2.946], [10.979, 9.249, 8.184], [4.255, 6.269, 3.336], [0.961, 5.493, 11.04], [6.038, 8.65, 3.465], [7.426, 3.536, 5.354], [7.004, 3.791, 10.475], [8.144, 1.12, 10.343], [8.323, 0.681, 4.911], [3.132, 3.264, 7.704]]}}, "structure_relaxed_by_dft": {"cubic_cell_side_angstrom": 11.118, "positions_angstrom": {"Al": [[1.708, 0.125, 9.534], [9.68, 10.247, 10.186], [8.793, 0.02, 1.849], [11.07, 11.032, 5.722], [7.134, 5.302, 8.038], [2.666, 7.086, 5.762], [6.52, 9.795, 8.972], [7.677, 8.483, 0.634], [5.945, 1.697, 1.049], [2.987, 0.311, 0.832]], "B": [[1.902, 6.71, 2.238], [3.965, 9.661, 4.984], [0.316, 6.872, 3.973], [3.138, 4.7, 1.489], [0.619, 3.693, 6.581], [0.645, 3.075, 4.027], [9.294, 4.158, 6.299]], "N": [[9.812, 8.642, 9.243], [2.084, 5.67, 1.231], [8.934, 4.193, 4.908]], "O": [[4.007, 5.953, 4.972], [6.0, 6.017, 6.917], [0.538, 10.537, 4.18], [10.402, 0.537, 2.075], [9.703, 0.912, 10.498], [2.659, 10.174, 10.671], [4.562, 0.803, 1.153], [5.13, 10.139, 9.919], [1.564, 3.634, 7.564], [6.023, 4.276, 4.986], [7.971, 3.992, 6.954], [10.143, 6.414, 4.141], [2.183, 1.474, 10.584], [2.965, 10.62, 8.319], [6.082, 3.331, 0.622], [10.571, 5.782, 0.329], [0.981, 3.32, 5.342], [6.892, 8.557, 4.855], [0.199, 10.529, 9.223], [8.03, 0.186, 3.396], [4.088, 4.896, 2.481], [8.231, 6.895, 0.757], [3.731, 10.907, 5.568], [1.168, 6.85, 5.0], [7.401, 2.379, 9.693], [2.723, 6.412, 7.362], [1.204, 8.347, 8.07], [8.455, 6.228, 8.622], [3.488, 8.068, 9.263], [7.523, 0.948, 0.774], [1.496, 6.387, 9.808], [7.786, 10.705, 5.974], [4.137, 4.131, 6.813], [7.292, 1.993, 5.116], [0.672, 7.12, 2.641], [4.779, 9.592, 3.857], [10.537, 9.732, 6.742], [3.001, 7.193, 2.919], [6.255, 4.655, 9.363], [1.309, 0.54, 6.685], [8.911, 9.771, 0.651], [3.406, 3.418, 9.297], [10.457, 4.103, 6.956], [8.057, 8.352, 7.254], [9.792, 1.076, 5.351], [1.066, 3.913, 10.533], [7.256, 8.384, 9.85], [8.392, 4.401, 10.95], [0.031, 4.076, 3.314], [8.919, 4.906, 2.286], [1.856, 11.091, 1.996], [6.733, 9.012, 2.036], [7.824, 10.899, 9.41], [3.424, 8.589, 5.571], [5.916, 9.602, 7.345], [3.513, 1.752, 7.298], [5.62, 7.048, 3.21], [1.05, 1.936, 3.459], [3.217, 3.508, 0.81]], "Si": [[3.703, 9.627, 9.509], [2.882, 0.359, 6.799], [9.03, 5.534, 0.785], [2.454, 3.108, 10.558], [2.216, 7.221, 8.638], [7.127, 9.279, 6.297], [5.058, 5.136, 5.998], [8.452, 7.812, 8.749], [9.79, 4.92, 3.625], [0.636, 0.424, 2.93], [10.971, 9.214, 8.167], [4.254, 6.265, 3.323], [0.956, 5.465, 11.029], [6.05, 8.633, 3.454], [7.415, 3.555, 5.343], [6.982, 3.782, 10.474], [8.141, 1.114, 10.304], [8.293, 0.682, 4.909], [3.141, 3.268, 7.701]]}}, "run_times": ["melt and quench on the learned potential PET-MAD-S 1.6 (with VASP's single points, to correct its pressure), 6 runs (98 to 103 atoms): 8,954 to 9,392 s each on 4 vCPUs (AMD EPYC).", "r²SCAN+rVV10 relaxation in VASP, 6 runs (98 to 103 atoms): 364 to 804 s each on 16 vCPUs (AMD EPYC).", "r²SCAN response to a field in VASP, 4 runs (98 to 103 atoms): 1,170 to 1,568 s each on 16 vCPUs (AMD EPYC).", "r²SCAN response to a field in VASP (again, by damped steps, as the Born charges had missed their sum rule), 2 runs (98 to 103 atoms): 1,223 to 2,519 s each on 16 vCPUs (AMD EPYC).", "r²SCAN+rVV10 force constants in VASP, 4 runs (98 to 103 atoms): 471 to 1,087 s each on 16 vCPUs (AMD EPYC).", "r²SCAN+rVV10 elastic constants in VASP, 6 runs (98 to 103 atoms): 653 to 1,033 s each on 16 vCPUs (AMD EPYC, Intel Xeon).", "HSE06 levels in VASP, 4 runs (98 to 103 atoms): 105 to 154 s each on 16 vCPUs (AMD EPYC).", "r²SCAN optical spectrum in VASP, 4 runs (98 to 103 atoms): 371 to 599 s each on 16 vCPUs (AMD EPYC)."]}